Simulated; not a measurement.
{"formula": "KEuFeH6", "space_group": "F-43m", "property": "electric field gradients and quadrupole couplings", "method": {"name": "r²SCAN", "program": "dft", "known_error": "In our tests on 74 crystals, none a known magnet or with a U, 83 quadrupole couplings lay typically 10% from the measured ones, but small ones can be far off, and in four salts with nearly degenerate d orbitals Fe's Mössbauer splittings were mostly 1.6 to 3 times too large."}, "notes": ["The gradients are for atoms at rest. Vzz is the tensor's principal value of largest size. A coupling is the size of eQVzz/h, for the isotope's tabulated quadrupole moment Q (Stone, IAEA, INDC(NDS)-0833, 2021).", "Spin–orbit coupling is left out, which can move the gradients at and beside Eu. In our tests it moved some heavy elements' by next to nothing, and Bi's in Bi₂Se₃ by over half.", "We haven't compared a gradient at Eu with measurement, so the known error doesn't cover it.", "The gradients are those of the magnetic state, whose order, uneven filling of the orbitals or slight distortion can give a site a gradient or an asymmetry that the structure's symmetry forbids. Where it makes a site's atoms differ, the largest is given. An NQR line leaves out the hyperfine field of that order, which would split it.", "Our tests had no ²H.", "The remaining notes are on the crystal's structure and ground state.", "r²SCAN can make the volume of a compound of divalent Eu 5% too small.", "r²SCAN puts europium's filled 4f states too high, so the real gap may be much wider than r²SCAN's.", "r²SCAN can choose the wrong magnetic order, or give one to a crystal that really has none.", "r²SCAN puts the magnetic metals Cr, Fe and Co too low in energy beside many of their compounds, so this crystal's energy above the hull may be too high."], "caution": "The crystal's structure or ground state is in some doubt; see the notes after the results.", "structure": {"cell": {"a": 7.462}, "sites": [["K", "4a", 0, 0, 0], ["Eu", "4b", 0.5, 0.5, 0.5], ["Fe", "4c", 0.25, 0.25, 0.25], ["H", "24g", 0.0361, 0.25, 0.25]], "relaxed_in": "r²SCAN", "starting_structure": "a calculated one, made by putting other elements into a structure from the Materials Project or the Crystallography Open Database and relaxing it with the learned potential PET-OMat"}, "values": {"sites": {"K": {"Vzz_1e21_V_per_m2": 0.36, "asymmetry": 0.0, "isotope": "39K", "quadrupole_coupling_size_MHz": 0.52, "highest_NQR_line_MHz": 0.26}, "Eu": {"Vzz_1e21_V_per_m2": 5.45, "asymmetry": 0.0, "isotope": "151Eu", "quadrupole_coupling_size_MHz": 119, "highest_NQR_line_MHz": 35.7}, "Fe": {"Vzz_1e21_V_per_m2": 10.3, "asymmetry": 0.0}, "H": {"Vzz_1e21_V_per_m2": 0.84, "asymmetry": 0.19, "Vzz_axis": "towards a neighbouring Fe", "isotope": "2H", "quadrupole_coupling_size_MHz": 0.058, "highest_NQR_line_MHz": 0.046}}}, "ground_state": {"method": "r²SCAN", "program": "dft", "energy_above_hull_meV_per_atom": 23, "magnetic_order": "ferrimagnetic"}, "notes_on_the_results": {"notes": ["The remaining notes are on the crystal's structure and ground state.", "A distortion to a lower symmetry shifts atoms by up to 0.05 Å, which is averaged out in the structure that is given."]}, "run_times": {"this_property": ["r²SCAN single point with electric field gradients (18 atoms, 196 k-points, spin-polarised): 12 s on 16 vCPUs (AMD EPYC)."]}}